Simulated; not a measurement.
{"formula": "Mg2NiNb2O8", "space_group": "C2/c", "property": "band gap", "method": {"name": "HSE06, without phonons or spin–orbit coupling", "program": "dft", "known_error": "In our tests on 44 magnetic insulators of 3d metals, HSE06 missed the measured gap, mostly an edge of absorption, by 0.7 eV on average, and was usually too wide."}, "notes": ["The least direct gap is taken within one spin.", "HSE06's band edges were sought on its k-mesh, at points where the ground state's bands lie at or near their edges, and where its own levels pointed to a narrower gap. So a place that symmetry doesn't fix is usually taken from those bands, and is only rough.", "Excitations within a partly filled d shell can absorb light far below this gap.", "Coordinates of k are in the reciprocal axes of the conventional cell.", "The remaining notes are on the crystal's structure and ground state.", "r²SCAN+U can choose the wrong magnetic order, or give one to a crystal that really has none."], "caution": "The crystal's structure or ground state is in some doubt; see the notes after the results.", "values": {"band_gap_eV": 4.52, "gap_type": "between opposite spins", "valence_top_at": "near k = (0.17, 0, 0.3)", "conduction_bottom_at": "near k = (0.23, 0.22, 0.43)", "least_direct_gap_eV": 4.83, "least_direct_gap_at": "near k = (0.1, 0, 0.31)", "sizes_of_the_largest_moments_within_atomic_spheres_μB": {"Ni": 1.72}}, "structure": {"cell": {"a": 18.766, "b": 5.921, "c": 5.117, "beta": 90.69}, "sites": [["Mg", "8f", 0.2292, 0.1409, 0.253], ["Ni", "4e", 0, 0.1454, 0.25], ["Nb", "8f", 0.1141, 0.3297, 0.7551], ["O", "8f", 0.0581, 0.121, 0.9155], ["O", "8f", 0.0692, 0.3878, 0.4162], ["O", "8f", 0.1868, 0.3964, 0.0415], ["O", "8f", 0.19, 0.145, 0.6142]], "relaxed_in": "r²SCAN+U (U = 2.4 eV on Ni)", "starting_structure": "a calculated one from the Materials Project"}, "ground_state": {"method": "r²SCAN+U", "program": "dft", "energy_above_hull_meV_per_atom": 26, "band_gap_eV": 3.49, "magnetic_order": "ferromagnetic", "kind_of_order_is_decided_in_this_method": false}, "notes_on_the_results": {"notes": ["The valence top is in the majority spin, and the conduction bottom in the other.", "At their nearest, the two edges' k-points lie 0.28 Å⁻¹ apart.", "The remaining notes are on the crystal's structure and ground state.", "The magnetic order is undecided, since the lowest states are too close to rank with confidence."]}, "run_times": {"this_property": ["HSE06 single point with band energies (26 atoms, 25 k-points, bands at 10 k-points, spin-polarised): 54 s on 16 vCPUs (Intel Xeon 6975P-C)."]}}